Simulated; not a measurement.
{"formula": "Cs2LiIrF6", "space_group": "Fm-3m", "property": "effective masses", "method": {"name": "r²SCAN without spin–orbit coupling or phonons, as the bare bands' conductivity masses, averaged over each edge's carriers at 300 K", "program": "The DFT code and BoltzTraP2 26.3.1"}, "notes": ["The distance to the next band is the least at one k-point, among the states within 0.1 eV of the edge.", "Spin–orbit coupling on its heavy atoms can change the masses markedly.", "Spin–orbit coupling splits a degenerate valence top, and in our tests on nine cubic crystals made the holes' density-of-states mass 1.8 times lighter.", "The remaining notes are on the crystal's structure and ground state.", "In our tests on compounds of Rh, Ir, Pd, Pt or Au with oxygen or a halogen, the gap in r²SCAN was typically 30 to 50% narrower than HSE06's, which may itself be too wide.", "With spin–orbit coupling a gap in r²SCAN is usually too narrow, so it needn't be nearer the real one than the gap without."], "caution": "Some of these results are doubtful; see the notes after them.", "structure": {"cell": {"a": 8.572}, "sites": [["Cs", "8c", 0.25, 0.25, 0.25], ["Li", "4a", 0, 0, 0], ["Ir", "4b", 0.5, 0.5, 0.5], ["F", "24e", 0.2621, 0, 0]], "relaxed_in": "r²SCAN", "starting_structure": "a calculated one from the Open Quantum Materials Database"}, "values": {"electron_mass_mₑ": 2.7, "electron_density_of_states_mass_mₑ": 5.1, "effective_density_of_conduction_states_at_300_K_per_cm3": 2.9e+20, "conduction_bottom_at": "X", "distance_to_the_next_conduction_band_eV": 0.31, "hole_mass_mₑ": 14, "hole_density_of_states_mass_mₑ": 33, "effective_density_of_valence_states_at_300_K_per_cm3": 4.8e+21, "valence_top_at": "X", "distance_to_the_next_valence_band_eV": 0.0}, "ground_state": {"method": "r²SCAN", "program": "dft", "energy_above_hull_meV_per_atom": 56, "magnetic_order": "none"}, "notes_on_the_results": {"notes": ["Two bands meet at the valence top, to within 5 meV."], "on_the_method": {"known_error": "We have no test on bands as narrow as its holes', whose masses depend strongly on the functional, and whose real carriers often hop as small polarons."}}, "run_times": {"this_property": ["r²SCAN single point with band energies, 4 runs (10 atoms, 4×4×4 k-mesh): from 4 s (bands at 20 k-points) to 6 s (bands at 89 k-points) on 4 vCPUs (Intel Xeon), summing to 19 s.", "r²SCAN single point with band energies, 2 runs (10 atoms, 4×4×4 k-mesh, bands at 320 k-points): 10 to 11 s each on 16 vCPUs (Intel Xeon).", "BoltzTraP2, band interpolation and Boltzmann transport (10 atoms, 5 bands, 109 irreducible k-points): 5 s on 4 vCPUs (AMD EPYC).", "Together these used 7.2 vCPU-minutes."]}}